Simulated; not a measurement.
{"fragment": "RhCl3", "formula": "RhCl3", "covered_by": "I*, 13 in the cell, or 8.2 a nm²", "face": "MnP-type RhSi(011)", "about": "Part of a network of reactions for the thermal atomic layer deposition of RhSi on itself. The slab was cut from the crystal at rev-vdW-DF2's lattice (a = 5.570, b = 3.107, c = 6.393 Å), and is 7.0 Å thick, with its lowest 50% of atoms held and Si outermost. In rev-vdW-DF2 it had the lowest surface energy of 38 endings of 9 low-index faces that aren't polar, each in its smallest cell, at chemical potentials midway between those of the film's equilibria with its two neighbouring solids. In rev-vdW-DF2's tests of this slab with Cl, CO and an adatom, a finer k-mesh than the energies' moved an energy of adsorption by up to 0.02 eV (1.2%), and more held layers by 0.05 eV (3.8%), where the percentages are of those energies' mean size. The film is taken to be this form of the crystal, though it may grow in another, or be amorphous.", "method": "Plane-wave PAW DFT in our DFT code. rev-vdW-DF2 made the structures and vibrations, from starts that learned potentials proposed, and r²SCAN+rVV10, optB88-vdW and RPBE are single points on those structures. optB88-vdW is close kin to rev-vdW-DF2, so their agreement shows little. RPBE has no dispersion, so it binds large fragments too weakly, to the slab and to each other. A star marks what is adsorbed. Energies are electronic, with no zero-point energy unless they say so. PET-MAD ran with D3 dispersion. The slab is Rh48Si48, with its lowest 48 atoms held, in a cell of 1.58 nm² by 25 Å, with a dipole correction. Its k-mesh is 2×2 shifted for structures and 2×2 shifted for energies, which are extrapolated from a Gaussian smearing of 0.2 eV. Each energy had a search for lower electronic states. rev-vdW-DF2's also tested for a magnet, and the other methods have spin only where it found one. In a bond or a structure the slab's atoms are marked (s) and the layer's (l), and z is from the slab's highest atom under the layer alone. Atoms count as bonded within 1.22 times the sum of their covalent radii plus 0.1 Å, and hollows of different stacking aren't told apart. Wavenumbers are with the slab held still, so by the reduced mass the stretch of a bond to one of its atoms is too low, by up to about half where that atom is much the lighter. The layer is held still too, so the stretch of a heavy atom's bond to one of its light atoms can be several times too low. The layer's copies are spectators, and whatever the equation names is added to them. Every structure has that same count, which stay whole on the slab but are arranged anew, and its energy is taken against the layer alone, as its own search arranged it, which needn't be the lowest way. What is added can squeeze the spectators into the rest of a small cell, which can cost more than on a wide face at this coverage. Only a metal atom that is added, bare or in a complex, may bond to spectators, and not if one of its ligands is their like. Any other bond to one counts as another species, and so as another step. Whether such a layer would form, or last at a process's temperature, isn't tested here.", "the_layer_alone_in_rev-vdW-DF2": {"copies_by_their_bonds": {"I to 1 Si": 6, "I to 2 Rh and 1 Si": 4, "I to 2 Rh": 3}}, "known_errors": ["Against 9 binding energies of H, O and small molecules on Ru, Rh and Ir, derived from measurements, the mean absolute error was 0.33 eV (29% of the mean size) in rev-vdW-DF2, 0.49 (43%) in r²SCAN+rVV10, 0.33 (29%) in optB88-vdW and 0.29 (25%) in RPBE. In rev-vdW-DF2, all of them were too strong. RPBE's error is mostly that of NH₃ and two alkanes, which it binds too weakly or not at all. In rev-vdW-DF2, 7 differences between them of over 0.2 eV (0.61 on average) were 25% off, and 100% had the right sign. So rev-vdW-DF2 missed our pass mark (0.2 eV and 25%, with differences under 50% off and 85% right in sign). Trends between faces are barely tested. No measured case had a halogen, a precursor or a large ligand, or was on Mo or a compound.", "In all 26 whole reactions that were checked against tabulated enthalpies (of metal halides, carbonyls and RuO₄), all four methods put the way from the gaseous precursor to the film too far uphill, by a mean 1.6 to 1.9 eV a molecule (47% to 57% of the mean size). Their spread doesn't show this error, and how it's shared among the steps is unknown.", "That check is of clean faces. Among spectators only two values were checked, water's binding among O on Ru and CO's barrier to burning among O on Rh (with 0.44 of a layer, against the measured 0.5), and the mean absolute error was 0.18 eV (20% of the mean size) in rev-vdW-DF2, 0.33 (37%) in r²SCAN+rVV10, 0.18 (21%) in optB88-vdW and 0.27 (30%) in RPBE. These are too few for a pass.", "A lower arrangement may exist. A fragment that is no step's reactant has seldom had such a start.", "Of 161 random states and tops on covered faces, a search twice as long from another seed found one lower by over 0.1 eV for 29 (18%), by 1.12 eV at most, and only a higher one for 25. It found one for 1 of the 2 that had none.", "In 14 random cases with no spin in the narrower cells, VASP's r²SCAN+rVV10 gave the saddles' heights over their two ends within 0.008 eV of this program's on average (1.0% of their mean size), and 0.04 eV at worst."], "search": "The learned potential PET-MAD relaxed 56 starts, and then 32 changes to the lowest. The starts brought the free molecule down onto the layer or into a hole in it, or took its poses from the clean face, so a lower form may lie behind a barrier. Some were set aside, as two spectators came within bonding distance (23 starts); a spectator rose out of contact with the slab (3 starts); it bonded to a spectator (1 start). Another learned potential relaxed the lowest again. DFT relaxed 5 of the proposed structures.", "reaction": "RhCl3(g) → RhCl3*", "its_energy_eV": {"covered": {"rev-vdW-DF2": -2.78, "r²SCAN+rVV10": -2.52, "optB88-vdW": -2.68, "RPBE": -0.18, "range": "2.60 eV, 127% of their mean size (0.26 eV without RPBE)", "signs": "agree"}, "clean": {"rev-vdW-DF2": -4.79, "r²SCAN+rVV10": -4.97, "optB88-vdW": -4.83, "RPBE": -3.38}}, "rise_from_the_clean_face_eV": {"rev-vdW-DF2": 2.01, "r²SCAN+rVV10": 2.44, "optB88-vdW": 2.16, "RPBE": 3.2, "range": "1.19 eV, 49% of their mean size (0.43 eV without RPBE)", "signs": "agree"}, "entrance": "PET-MAD pressed the molecule through the layer onto the slab and lifted it off in several ways, and DFT relaxed only the highest point of the lowest one or two, with the height of its centre held and springs that keep its bonds from stretching far, which can raise it. A point whose layer then moved by over 0.8 Å is passed over, so the easiest way in may be lower. It lay 5.1 Å from the slab, and at -0.82 eV against the free molecule in rev-vdW-DF2. So no clear barrier over the gas was seen, but the potential may hide one further in. The layer moved by up to 0.5 Å in that relaxation, so a point further in may lie higher.", "in_rev-vdW-DF2": {"bonded": "Rh to 1 Si; Cl to 1 Rh; Cl to 1 Si; Rh to a spectator's I", "bonded_on_the_clean_face": "Rh to 2 Rh and 2 Si; Cl to 1 Rh (×2); Cl to 1 Si", "bonds_to_the_slab_Å": {"Rh1–Si(s)": [2.27], "Cl2–Rh(s)": [2.43], "Cl3–Si(s)": [2.26]}, "own_bonds_Å": {"Rh1–Cl2": 2.29, "Rh1–Cl3": 2.54, "Rh1–Cl4": 2.29}, "bader_charge_e": -1.44, "bader_charges_e": {"Rh1": 0.08, "Cl2": -0.42, "Cl3": -0.61, "Cl4": -0.48}, "work_function_eV": {"the_layer_alone": 5.02, "with_it": 5.18}, "to_the_nearest_spectators_Å": ["Rh1–I(l) 2.62", "Cl2–I(l) 3.30", "Cl3–I(l) 3.37"], "structure_Å": "Rh1 0.00 0.00 1.82; Cl2 2.22 -0.13 1.24; Cl3 0.41 2.49 2.06; Cl4 -1.80 0.23 3.23; Si(s) -1.00 -0.10 -0.21; Rh(s) 3.04 -0.94 -0.90; Si(s) 0.37 3.10 -0.12; I(l) -0.02 -2.60 1.50; I(l) 5.23 -0.03 2.59; I(l) -2.84 2.96 1.25"}, "doubts": ["Some of these results are doubtful; see the notes after them."], "notes_on_the_results": {"doubts": ["In rev-vdW-DF2 1 of 5 starts of RhCl3* on the clean face didn't stay as they were. The lowest of those became RhCl2* + Cl*, 0.15 eV below the given state, which may be short-lived.", "On PET-MAD 79 of 112 starts of RhCl3* on the clean face broke up, so it may split as it lands. Its state is only the lowest that stayed whole."]}, "run_times": ["a search for a fragment's layers with the learned potential PET-MAD (116 atoms): 2,621 s on 16 vCPUs (AMD EPYC).", "anneals by molecular dynamics, and relaxations with a learned potential, and not DFT (109 atoms): 103 s on one shared H100.", "relaxations with a learned potential, and not DFT, 2 runs (109 to 113 atoms): 1 s each on one shared H100.", "rev-vdW-DF2 relaxation of a slab in our DFT code, 10 runs (109 to 113 atoms): 83 to 421 s each on 16 vCPUs (AMD EPYC, Intel Xeon).", "rev-vdW-DF2 single point on a slab in our DFT code, with a search for lower electronic states, 7 runs (109 to 113 atoms): 40 to 694 s each on 16 vCPUs (AMD EPYC, Intel Xeon).", "a search for a fragment's poses with the learned potential PET-MAD (100 atoms): 780 s on 16 vCPUs (AMD EPYC).", "a search for a fragment's poses among spectators with the learned potential PET-MAD (113 atoms): 643 s on 16 vCPUs (AMD EPYC).", "r²SCAN+rVV10 single point on a slab in our DFT code, with a search for lower electronic states, 4 runs (109 to 113 atoms): 273 to 918 s each on 16 vCPUs (Intel Xeon).", "optB88-vdW single point on a slab in our DFT code, with a search for lower electronic states, 4 runs (109 to 113 atoms): 65 to 427 s each on 16 vCPUs (AMD EPYC, Intel Xeon).", "RPBE single point on a slab in our DFT code, with a search for lower electronic states, 4 runs (109 to 113 atoms): 25 to 528 s each on 16 vCPUs (AMD EPYC, Intel Xeon).", "rev-vdW-DF2 force constants of an adsorbate by finite differences in our DFT code (113 atoms): 796 s on 16 vCPUs (Intel Xeon).", "rev-vdW-DF2 relaxation with a molecule's height held in our DFT code, with the learned potential PET-MAD choosing the steps, 2 runs (113 atoms): 1,206 to 1,431 s each on 16 vCPUs (AMD EPYC, Intel Xeon)."]}